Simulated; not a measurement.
{"property": "adsorption energy", "adsorbate": "F2", "adsorbate_name": "fluorine", "adsorbate_formula": "F2", "surface": "α-cristobalite SiO₂(101) with 4.9 single silanols per nm²", "series": ["Adsorption of the halogens on α-cristobalite SiO₂(101) with 4.9 single silanols per nm², changing the halogen", "Adsorption of fluorinating gases on α-cristobalite SiO₂(101) with 4.9 single silanols per nm², changing the gas", "Adsorption of F2 on hydroxylated crystalline oxides, changing the oxide", "Adsorption of F2 on hydroxylated SiO₂, changing its form and face", "Adsorption of F2 on the metals, nitrides and oxides that meet in selective deposition, changing the surface", "Adsorption of F2 on α-cristobalite SiO₂(101), changing how the surface is ended"], "definition": "The energy of the slab with one adsorbate, less those of the relaxed clean slab and the free adsorbate, so that a negative one means binding. It has no zero-point, thermal or spin–orbit term.", "method": "Plane-wave PAW DFT, with a dipole correction and Gaussian smearing of 0.01 eV, extrapolated to none. r²SCAN+rVV10 relaxed the slabs at a cutoff of 570 eV with the Γ point. rev-vdW-DF2, RPBE-D3, HSE06-D3 and ωB97M-V are self-consistent single points on those structures, at 510 eV (570 for ωB97M-V). D3 is the dftd3 library's, with zero damping for RPBE and Becke–Johnson damping for HSE06. The free adsorbate is in a box, at Γ. The DFT code's cutoffs are the middle of a smooth edge, and its single points have its search for lower electronic states. The slab's runs have no spin, and that with the adsorbate was tested for a magnetic state.", "slab": "The slab was cut from the bulk crystal, with two sheets of tetrahedra. Its lowest layers are held at the bulk's places, and their cut bonds are capped with H. Its top was annealed with the learned potential PET-MAD-S 1.6, and r²SCAN+rVV10 then chose among several forms. Its cell has 64 O, 32 Si and 16 H, and one adsorbate on one side, which is 0.61 per nm².", "search": "The learned potential PET-MAD with D3 proposed poses from 80 starts and 24 further moves, and a second search proposed other sites for a product. DFT took a few steps in 12 trials, and went on to relax 6. The search was for the whole molecule, and didn't look for its reactions, whose products may lie much lower. Starts were put in contact, so a barrier may lie between the gas and a structure here.", "known_errors": "Against 14 measured energies of small molecules on hydroxylated silica, r²SCAN+rVV10 failed our check. It missed them by 0.51 eV on average (95% of their mean), mostly binding too strongly, and changes between like cases by 0.30 eV (326%). The other methods' errors in the energies were 83% in rev-vdW-DF2, 78% in RPBE-D3, 101% in HSE06-D3 and 93% in ωB97M-V. All but one of those cases set a powder against the best site of a small patch of glass, which has deep hollows and strained Si. They leave out additions across a Si–O bond, by a rule made after the first results. On quartz, the one crystal, r²SCAN+rVV10's error was 5%. None of those adsorbates had F. In 76 adsorptions of molecules on silicon and, less often, its oxide and nitride, mostly weak ones, the mean differences from our values corrected to CCSD(T) were 8% (0.05 eV) for r²SCAN+rVV10, 10% for rev-vdW-DF2, 12% for ωB97M-V, 15% for RPBE-D3 and 17% for HSE06-D3. In 70 random cases, two searches that were at least as thorough as this one differed by over 0.05 eV in five (by up to 1.2 eV, or about 50%), and in a sixth only one of them found a minimum with the molecule whole. So a lower structure is missed in a few per cent or more. In 25 cases, 1.3 to 2 times the area moved the energy by 0.02 eV on average (1%), and 0.19 at most. In 27 cases on nine crystalline faces, a slab half as thick again moved it by 0.01 eV on average (1%) and 0.08 at most, but on rutile TiO₂(110) the thickness moved it by up to 0.3 eV (12%).", "adsorption_energy_eV": {"r²SCAN+rVV10": -0.2, "rev-vdW-DF2": -0.15, "RPBE-D3": -0.09, "HSE06-D3": -0.07, "ωB97M-V": -0.12}, "agreement": "The 5 functionals agree on the sign. They span 0.13 eV, or 65% of r²SCAN+rVV10's value.", "lower_product_from_another_start": {"about": "So in r²SCAN+rVV10 the whole adsorbate is at best metastable. The barrier to this wasn't calculated and may be high, and other products may lie lower.", "binding": "It is split into F (bonded to the surface's Si) and FHO (with OH from the slab, with no bond to the surface). Within the adsorbate 1 F–F bond opened. Within the slab 1 Si–O bond opened.", "energy_from_the_same_zero_eV": {"r²SCAN+rVV10": -2.18, "rev-vdW-DF2": -2.09, "RPBE-D3": -1.97, "HSE06-D3": -2.13, "ωB97M-V": -2.13}}, "in_r²SCAN+rVV10": {"geometry": {"about": "A bond here is a distance within 0.4 Å of the sum of two covalent radii, or 0.3 Å with H.", "binding": "No atom of it is within bonding distance of the surface, and it has no ordinary hydrogen bond.", "pair_that_comes_nearest_to_a_bond_ang": {"adsorbate F to surface O": 2.58}, "height_of_its_lowest_F_over_the_outermost_O_ang": 0.72, "its_most_changed_bonds_free_and_adsorbed_ang": {"F–F": [[1.397, 1.411]]}, "largest_move_in_the_slab_but_for_H_ang": {"O": 0.07}, "shortest_distance_to_its_periodic_images_ang": 11.85}, "parts_of_the_energy_eV": {"straining_the_slab": 0.01, "straining_the_adsorbate": 0.0, "joining_the_two_in_those_shapes": -0.21}, "rVV10's_term_within_the_whole_eV": -0.09, "bader_charges_e": {"net_on_the_adsorbate's_atoms": -0.04}, "dipole_of_the_free_adsorbate_debye": 0.0, "shift_of_the_vacuum_level_on_adsorption_eV": -0.01, "vibrations": {"about": "Harmonic and unscaled. The slab is fixed. Modes against the surface are rough, and those under 100 cm⁻¹ aren't listed.", "free_per_cm": [1048], "adsorbed_per_cm": [951, 128, 106], "change_of_zero_point_energy_on_adsorption_eV": 0.02}, "other_relaxed_structures": [{"binding": "No atom of it is within bonding distance of the surface. It accepts 1 hydrogen bond.", "energy_from_the_same_zero_eV": -0.19}], "structure": {"about": "In Å, from the slab's nearest atom, with z along the outward normal.", "cell_ang": [[12.857, 0.0, 0.0], [-2.052, 12.692, 0.0], [0.0, 0.0, 25.0]], "adsorbate": ["F -1.99 -3.17 1.34", "F -1.27 -2.00 1.03"], "nearest_atoms_of_the_slab": ["O 0.00 0.00 0.00", "O -1.75 -1.02 -1.75", "H 0.90 -0.05 0.35", "O -0.54 -4.37 -1.03", "Si -0.21 -0.65 -1.49", "O -2.17 -6.07 0.31", "O 0.63 -2.02 -1.61", "Si -1.82 -5.36 -1.11", "O -3.14 -4.49 -1.46", "H -5.49 -3.75 0.50", "O -4.27 -1.19 -1.02", "Si 0.52 -3.59 -1.97", "H -1.76 -6.92 0.50"]}}, "orbital_levels_from_the_vacuum_eV": {"about": "A thin slab's edges differ from a thick crystal's, and may be those of either face. An empty level within 1.2 eV of the vacuum is left out.", "r²SCAN+rVV10": {"clean_slab_over_the_whole_zone": {"highest_filled": -8.31, "lowest_empty": -1.59}, "free_adsorbate": {"highest_filled": -9.88, "lowest_empty": -5.14}, "with_the_adsorbate_on_the_mesh": {"highest_filled": -8.29, "lowest_empty": -5.12, "shares_of_those_on_the_adsorbate": [0.0, 0.97]}}, "HSE06": {"clean_slab_over_the_whole_zone": {"highest_filled": -9.17, "lowest_empty": -1.4}, "free_adsorbate": {"highest_filled": -11.32, "lowest_empty": -4.13}, "with_the_adsorbate_on_the_mesh": {"highest_filled": -9.14, "lowest_empty": -4.13, "shares_of_those_on_the_adsorbate": [0.0, 0.97]}}}, "runs_below": "They are those on the slab with its adsorbate, and any that ran out of memory. The references' had like inputs, and are left out with their warnings. The first steps were stopped after six on purpose, which the DFT code can call a failure.", "run_times": ["search for poses with the learned potential PET-MAD-S 1.6.0 and D3 (114 atoms): 599 s on 16 vCPUs (Intel Xeon).", "r²SCAN+rVV10 first steps from several poses in the DFT code, 4 runs (114 atoms): 144 to 261 s each on 8 vCPUs (AMD EPYC).", "r²SCAN+rVV10 relaxation, 5 runs (114 atoms): 47 to 219 s each on 8 vCPUs (AMD EPYC).", "relaxations with a learned potential, and not DFT (114 atoms): 22 s on one shared H100.", "r²SCAN+rVV10 forces at displaced structures, for vibrations, in the DFT code (114 atoms): 434 s on 8 vCPUs (AMD EPYC).", "r²SCAN+rVV10 single point, 4 runs (114 atoms): 115 to 267 s each on 8 vCPUs (AMD EPYC).", "rev-vdW-DF2 and RPBE single points, 2 runs (114 atoms): 30 to 39 s each on 8 vCPUs (AMD EPYC).", "HSE06 single point, 2 runs (114 atoms): 13 to 14 s each on one H200.", "ωB97M-V single point, 2 runs (114 atoms): 20 to 21 s each on one H200."]}